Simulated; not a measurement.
{"formula": "LaAu4Zn2", "space_group": "I4/mmm", "property": "orbital make-up of the electronic states", "method": {"name": "r²SCAN, with Löwdin's projections of the states", "program": "our DFT code", "known_error": "In our tests on 61 crystals, our DFT code and VASP agreed within 0.05 eV on a centre and 1 point on a share nine times in ten, but another choice of orbitals often changes a share by 10 to 60% of itself, and typically moves a centre by 0.1 eV, or by 0.3 for an early metal's d and 0.7 for a metal's p."}, "notes": ["Our DFT code projects the states on free atoms' orbitals, made orthogonal by Löwdin's method, and our own script averages over energy, so counts and shares are approximate.", "A shell's centre is the mean energy of the middle 80% of its filled states, over all its element's atoms, and its marks are the means around their 10% and 90% points. Its count includes its share of the bonds, so a formally empty shell has one too.", "In our tests against measurement (in arXiv:1505.05245 and arXiv:2007.11150), r²SCAN put the d states of Zn and Cd 1.6 to 3.2 eV too high.", "Energies are from the Fermi level, and states are counted down to −12 eV, or −17 for La 5d and Zn 3d. A shell may have gaps between its marks, so its centre is a mean and needn't be a level. Weight in a distant band can pull a mark far out, and the centre too.", "Densities of states are of both spins, and are converged to about 5%, except beside narrow peaks and in dips. Those at the Fermi level are averaged over about 0.1 eV, so beside a steep edge they take in its tail.", "The d shell of La is wide enough to take in part of the neighbours' states, so its weight in the filled states and at the Fermi level can be too high.", "The f shell of La is empty in the free atom, so its count is mixed in from other states, and its weight in the filled states and at the Fermi level depends much on the projection.", "These states are calculated without spin–orbit coupling, which would split Au 5d."], "caution": "Some of these results are doubtful; see the notes after them.", "values": {"filled_shells": {"La 5d": {"electrons_per_atom": 2.5, "centre_eV": -3.28, "lower_mark_eV": -6.7, "upper_mark_eV": -0.3}, "La 4f": {"electrons_per_atom": 0.2, "centre_eV": -2.77, "lower_mark_eV": -5.9, "upper_mark_eV": -0.2}, "Au 5d": {"electrons_per_atom": 9.7, "centre_eV": -4.87, "lower_mark_eV": -6.3, "upper_mark_eV": -3.3}, "Zn 3d": {"electrons_per_atom": 10.0, "centre_eV": -7.61, "lower_mark_eV": -8.0, "upper_mark_eV": -6.9}}, "states_at_the_fermi_level_per_eV_per_atom": 0.41, "mean_states_per_eV_per_atom_in_ranges_from_the_fermi_level": {"−1.5 to 0 eV": 0.31, "−0.3 to 0 eV": 0.38, "0 to 0.3 eV": 0.39, "0 to 1.5 eV": 0.33}, "shares_at_the_fermi_level_percent": {"La 5d": 31, "Au 5d": 9, "La 4f": 4, "the rest": 55}, "states_at_the_fermi_level_per_eV_per_atom_of_its_element": {"La 5d": 0.89, "La 4f": 0.12, "Au 5d": 0.062, "Zn 3d": 0.006}}, "structure": {"cell": {"a": 7.039, "c": 5.374}, "sites": [["La", "2a", 0, 0, 0], ["Au", "8h", 0.3019, 0.3019, 0], ["Zn", "4d", 0, 0.5, 0.25]], "relaxed_in": "r²SCAN", "starting_structure": "a calculated one from the Alexandria database"}, "ground_state": {"method": "r²SCAN", "program": "our DFT code", "energy_above_hull_meV_per_atom": 0, "magnetic_order": "none"}, "notes_on_the_results": {"notes": ["Within 1.5 eV of the Fermi level the density of states, per eV and atom and averaged over about 0.1 eV, is highest (0.41) at +0.05 eV. Within 1.5 eV of the Fermi level it is lowest (0.24) at −0.90 eV.", "The rest of the states lies in shells that aren't named, such as most elements' outer s, or in no orbital, as between the atoms. At the Fermi level it is so large that the named shells are a poor description. Most metals' empty p shells aren't projected on, so their neighbours' counts and shares take in part of that weight."]}, "run_times": {"this_property": ["Our DFT code, r²SCAN single point with density of states (7 atoms, 8×8×8 k-mesh, 15×15×15 k-mesh for the density of states): 16 s on 16 vCPUs (AMD EPYC)."]}}